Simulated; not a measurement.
{"formula": "FeSb2", "space_group": "I4/mcm", "property": "magnetic ground state among collinear orders", "method": {"name": "r²SCAN", "program": "dft", "known_error": "On metals of V to Ni other than oxides and halides in our tests, it told rightly whether a magnet has a net moment or is an antiferromagnet in 82 of 96, made strong magnets' net moments 14% too large on average, and gave moments to 13 of 22 that have no magnetic order. Its competing phases and elements may have used one too. Put on one zero, their energies agreed within 0.13 meV per atom in nine of ten, but about one magnetic run in fifty ended in another state."}, "notes": ["The moments are spins alone, and a site's is that within a sphere whose radius is about 0.4 of its atom's shortest bond.", "The values with spin–orbit coupling rest on a further run, with no atom moved and the spins started along c. All the others leave it out.", "Moments that are too large can reverse the polarisation's sign, as they do in iron.", "A real form can lie above another if it is made at high pressure or temperature. DFT can also misrank two forms, as r²SCAN puts rutile above anatase, and hcp Co above bcc.", "r²SCAN puts the magnetic metals Cr, Fe and Co too low in energy beside many of their compounds, so one that has been made can seem unstable, most of all where that element is among its competing phases.", "In our tests r²SCAN made most magnetic metals' net moments too large, a few by over half. A weak moment can be several times too large, and even a large one may not be real."], "caution": "Some of these results are doubtful; see the notes after them.", "structure": {"cell": {"a": 6.646, "c": 5.581}, "sites": [["Fe", "4a", 0, 0, 0.25], ["Sb", "8h", 0.1577, 0.6577, 0]], "relaxed_in": "r²SCAN", "starting_structure": "a calculated one from the Materials Project"}, "values": {"magnetic_order": "ferromagnetic", "kind_of_order_is_decided_in_this_method": true, "net_moment_μB_per_formula_unit": 2.63, "magnetisation_T": 0.5, "site_moments_μB": {"Fe": 2.84, "Sb": -0.04}, "spin_polarisation_at_fermi_level_percent": -26, "with_spin_orbit": {"sizes_of_spin_moments_μB": {"Fe": 2.84}, "net_spin_moment_μB_per_formula_unit": 2.62}, "without_it_on_the_same_k_points": {"sizes_of_spin_moments_μB": {"Fe": 2.84}, "net_spin_moment_μB_per_formula_unit": 2.61}, "list_of_orders": [{"order": "parallel spins", "energy_meV_per_magnetic_atom": 0}, {"order": "spins opposed in none of the Fe–Fe pairs at 2.78 Å and 1/4 at 4.70 Å", "energy_meV_per_magnetic_atom": 50}, {"order": "spins opposed in none of the Fe–Fe pairs at 2.78 Å and all at 4.70 Å", "energy_meV_per_magnetic_atom": 85}, {"order": "spins opposed in half of the Fe–Fe pairs at 2.78 Å and all at 4.70 Å", "energy_meV_per_magnetic_atom": 90}, {"order": "spins opposed in all of the Fe–Fe pairs at 2.78 Å and all at 4.70 Å", "energy_meV_per_magnetic_atom": 99}]}, "ground_state": {"method": "r²SCAN", "program": "dft", "energy_above_hull_meV_per_atom": 247}, "notes_on_the_results": {"notes": ["By their coarse meshes of k-points, the list's energies can be several meV off.", "The polarisation is averaged over about 0.1 eV, and is negative since it favours the minority spin.", "Another structure of this formula, a measured one (COD 9012543) in space group Pnnm, lies 171 meV per atom below the crystal.", "This is the lowest state found from 11 collinear starts. The list's distances and energies, per Fe, are from rougher runs with fewer k-points, on the structure relaxed from parallel spins. With the two compared states relaxed and with the full k-points, the best other state of short period lies 81 meV per Fe higher. An order that turns over less often, as with two layers up and two down, lies closer to parallel spins, at +47 meV per Fe with the full k-points, but isn't counted as the best other state. The list leaves out further states, from +90 up."]}}